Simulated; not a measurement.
{"formula": "BaMg2Si2", "space_group": "I4/mmm", "property": "electric field gradients and quadrupole couplings", "method": {"name": "r²SCAN", "program": "dft", "known_error": "In our tests on 74 crystals, 83 quadrupole couplings of various elements lay typically 10% from the measured ones, and within 25% four times in five, though small ones can be far off."}, "notes": ["The gradients are for atoms at rest. Vzz is the tensor's principal value of largest size. A coupling is the size of eQVzz/h, for the isotope's tabulated quadrupole moment Q (Stone, IAEA, INDC(NDS)-0833, 2021)."], "caution": "Some of these results are doubtful; see the notes after them.", "values": {"sites": {"Ba": {"Vzz_1e21_V_per_m2": 7.91, "asymmetry": 0.0, "isotope": "137Ba", "quadrupole_coupling_size_MHz": 45.2, "highest_NQR_line_MHz": 22.6}, "Mg": {"Vzz_1e21_V_per_m2": -0.27, "asymmetry": 0.0, "Vzz_axis": "along c", "isotope": "25Mg", "quadrupole_coupling_size_MHz": 1.3, "highest_NQR_line_MHz": 0.389}, "Si": {"Vzz_1e21_V_per_m2": 3.65, "asymmetry": 0.0}}}, "structure": {"cell": {"a": 4.652, "c": 11.029}, "sites": [["Ba", "2a", 0, 0, 0], ["Mg", "4d", 0, 0.5, 0.25], ["Si", "4e", 0, 0, 0.3878]], "relaxed_in": "r²SCAN", "starting_structure": "a measured one from the Crystallography Open Database"}, "ground_state": {"method": "r²SCAN", "program": "dft", "energy_above_hull_meV_per_atom": 0, "magnetic_order": "none"}, "notes_on_the_results": {"notes": ["At Ba and Si, a coarser mesh of k-points may change the gradient by up to a quarter, or by 0.04 × 10²¹ V/m² where it is small.", "The remaining notes are on the crystal's structure and ground state.", "Learned potentials relaxed some other structures of this formula and put them higher, and DFT didn't calculate them, so one may still be lower."]}, "run_times": {"this_property": ["r²SCAN single point with electric field gradients (5 atoms, 3,888 k-points): 6 s on 16 vCPUs (Intel Xeon).", "r²SCAN single point with electric field gradients (5 atoms, 1,600 k-points): 8 s on 4 vCPUs (AMD EPYC).", "Together these used 2.1 vCPU-minutes."]}}